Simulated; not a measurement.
{"formula": "C20H18Cl4N8Pd2", "space_group": "P-1", "property": "electric field gradients and quadrupole couplings", "method": {"name": "r²SCAN+rVV10", "program": "dft", "known_error": "In our tests on 74 crystals, 83 quadrupole couplings of various elements lay typically 10% from the measured ones, and within 25% four times in five, though small ones can be far off."}, "notes": ["The gradients are for atoms at rest. Vzz is the tensor's principal value of largest size. A coupling is the size of eQVzz/h, for the isotope's tabulated quadrupole moment Q (Stone, IAEA, INDC(NDS)-0833, 2021). A site's number counts its element's sites in the structure's order.", "Our tests had no ²H, and no ¹⁴N in a molecule. Where water or a CH₃, NH₃ or NH₄ group turns, a measured coupling is an average, and can be far smaller.", "The remaining notes are on the crystal's structure and ground state.", "In a crystal of molecules, the gap in r²SCAN+rVV10 was typically 35 to 45% narrower than by G₀W₀ in our tests."], "caution": "Some of these results are doubtful; see the notes after them.", "values": {"sites": {"Pd": {"Vzz_1e21_V_per_m2": null}, "C1": {"Vzz_1e21_V_per_m2": -2.87, "asymmetry": 0.05}, "C2": {"Vzz_1e21_V_per_m2": -3.68, "asymmetry": 0.75}, "C3": {"Vzz_1e21_V_per_m2": -2.71, "asymmetry": 0.55}, "C4": {"Vzz_1e21_V_per_m2": -2.99, "asymmetry": 0.04}, "C5": {"Vzz_1e21_V_per_m2": 1.68, "asymmetry": 0.44}, "C6": {"Vzz_1e21_V_per_m2": -2.75, "asymmetry": 0.57}, "C7": {"Vzz_1e21_V_per_m2": 1.58, "asymmetry": 0.29}, "C8": {"Vzz_1e21_V_per_m2": -2.13, "asymmetry": 0.97}, "C9": {"Vzz_1e21_V_per_m2": 3.07, "asymmetry": 0.14}, "C10": {"Vzz_1e21_V_per_m2": 2.98, "asymmetry": 0.09}, "N1": {"Vzz_1e21_V_per_m2": -8.31, "asymmetry": 0.54, "isotope": "14N", "quadrupole_coupling_size_MHz": 4.11, "highest_NQR_line_MHz": 3.64}, "N2": {"Vzz_1e21_V_per_m2": 7.55, "asymmetry": 0.07, "isotope": "14N", "quadrupole_coupling_size_MHz": 3.73, "highest_NQR_line_MHz": 2.86}, "N3": {"Vzz_1e21_V_per_m2": -8.05, "asymmetry": 0.55, "isotope": "14N", "quadrupole_coupling_size_MHz": 3.98, "highest_NQR_line_MHz": 3.53}, "N4": {"Vzz_1e21_V_per_m2": 7.43, "asymmetry": 0.16, "isotope": "14N", "quadrupole_coupling_size_MHz": 3.67, "highest_NQR_line_MHz": 2.9}, "H1": {"Vzz_1e21_V_per_m2": 2.39, "asymmetry": 0.07, "isotope": "2H", "quadrupole_coupling_size_MHz": 0.165, "highest_NQR_line_MHz": 0.126}, "H2": {"Vzz_1e21_V_per_m2": 2.84, "asymmetry": 0.08, "isotope": "2H", "quadrupole_coupling_size_MHz": 0.196, "highest_NQR_line_MHz": 0.151}, "H3": {"Vzz_1e21_V_per_m2": 2.79, "asymmetry": 0.07, "isotope": "2H", "quadrupole_coupling_size_MHz": 0.193, "highest_NQR_line_MHz": 0.148}, "H4": {"Vzz_1e21_V_per_m2": 2.74, "asymmetry": 0.09, "isotope": "2H", "quadrupole_coupling_size_MHz": 0.189, "highest_NQR_line_MHz": 0.146}, "H5": {"Vzz_1e21_V_per_m2": 2.95, "asymmetry": 0.06, "isotope": "2H", "quadrupole_coupling_size_MHz": 0.204, "highest_NQR_line_MHz": 0.156}, "H6": {"Vzz_1e21_V_per_m2": 2.9, "asymmetry": 0.06, "isotope": "2H", "quadrupole_coupling_size_MHz": 0.2, "highest_NQR_line_MHz": 0.153}, "H7": {"Vzz_1e21_V_per_m2": 3.06, "asymmetry": 0.06, "isotope": "2H", "quadrupole_coupling_size_MHz": 0.212, "highest_NQR_line_MHz": 0.162}, "H8": {"Vzz_1e21_V_per_m2": 3.0, "asymmetry": 0.06, "isotope": "2H", "quadrupole_coupling_size_MHz": 0.207, "highest_NQR_line_MHz": 0.159}, "H9": {"Vzz_1e21_V_per_m2": 2.76, "asymmetry": 0.08, "isotope": "2H", "quadrupole_coupling_size_MHz": 0.19, "highest_NQR_line_MHz": 0.147}, "Cl1": {"Vzz_1e21_V_per_m2": 20.2, "asymmetry": 0.08, "Vzz_axis": "towards a neighbouring Pd", "isotope": "35Cl", "quadrupole_coupling_size_MHz": 40.0, "highest_NQR_line_MHz": 20.0}, "Cl2": {"Vzz_1e21_V_per_m2": 19.1, "asymmetry": 0.17, "Vzz_axis": "towards a neighbouring Pd", "isotope": "35Cl", "quadrupole_coupling_size_MHz": 37.7, "highest_NQR_line_MHz": 18.9}}}, "structure": {"cell": {"a": 7.392, "b": 8.209, "c": 10.216, "alpha": 97.99, "beta": 106.08, "gamma": 100.43}, "sites": [["Pd", "2i", 0.141, 0.0254, 0.2227], ["C", "2i", 0.1627, 0.6093, 0.7014], ["C", "2i", 0.1582, 0.4311, 0.2565], ["C", "2i", 0.2048, 0.8823, 0.7006], ["C", "2i", 0.2439, 0.4366, 0.0356], ["C", "2i", 0.2875, 0.744, 0.6828], ["C", "2i", 0.2905, 0.1776, 0.0057], ["C", "2i", 0.3065, 0.3261, 0.9536], ["C", "2i", 0.3339, 0.4625, 0.3848], ["C", "2i", 0.3431, 0.3704, 0.4902], ["C", "2i", 0.4908, 0.5924, 0.3958], ["N", "2i", 0.0155, 0.6681, 0.7301], ["N", "2i", 0.0392, 0.8353, 0.7284], ["N", "2i", 0.1936, 0.3548, 0.131], ["N", "2i", 0.2243, 0.1967, 0.1145], ["H", "2i", 0.1276, 0.5535, 0.2395], ["H", "2i", 0.1614, 0.4768, 0.6949], ["H", "2i", 0.223, 0.2693, 0.4852], ["H", "2i", 0.2348, 0.5668, 0.0374], ["H", "2i", 0.2542, 0.0114, 0.6937], ["H", "2i", 0.3231, 0.0593, 0.9719], ["H", "2i", 0.355, 0.348, 0.8663], ["H", "2i", 0.4201, 0.7441, 0.6585], ["H", "2i", 0.4812, 0.6685, 0.3164], ["Cl", "2i", 0.0582, 0.8367, 0.3542], ["Cl", "2i", 0.3298, 0.8615, 0.152]], "relaxed_in": "r²SCAN+rVV10", "starting_structure": "a measured one from the Crystallography Open Database"}, "ground_state": {"method": "r²SCAN+rVV10", "program": "dft", "energy_above_hull_meV_per_atom": 300, "magnetic_order": "none"}, "notes_on_the_results": {"notes": ["In 10²¹ V/m², Vzz comes out as −14.3 (asymmetry 0.06) at Pd. That isn't given as a value, since it's what is left of large parts that cancel, on which our codes have disagreed.", "By Löwdin's projections, Cl1's p orbital along the axis of Vzz holds 1.62 electrons, and the two across it 1.96 each on average; Cl2's p orbital along the axis of Vzz holds 1.63 electrons, and the two across it 1.96 each on average. These counts move charge from anions to cations, so they compare only between sites with like neighbours, and to about 0.03 electron. In our tests such counts followed large changes of a gradient, but not always those of about 10%.", "Where the asymmetry is near 1, Vzz's sign and axis say little.", "The remaining notes are on the crystal's structure and ground state.", "Its volume ends 8% smaller than in the measured structure from which it began. The calculation leaves out thermal and zero-point expansion."]}, "run_times": {"this_property": ["r²SCAN+rVV10 single point with electric field gradients (52 atoms, 75 k-points): 26 s on 16 vCPUs (AMD EPYC).", "r²SCAN+rVV10 single point (52 atoms, 75 k-points): 38 s on 16 vCPUs (AMD EPYC).", "Together these used 17 vCPU-minutes."]}}